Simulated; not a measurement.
{"formula": "Ca2Ta2O6F", "space_group": "Fd-3m", "property": "surface energy and work function", "of": {"face": "(3 3 1)", "terminations": ["O, with F at 0.10 Å beneath it as cut", "2 O, with O at 0.39 Å beneath it as cut"]}, "method": {"name": "r²SCAN on a slab", "program": "dft", "known_error": "In our r²SCAN tests on four faces of Fe and Ni, work functions were 0.25 to 1.0 eV too low, and Fe's mean surface energy matched measurement; other magnets' are untested."}, "notes": ["The slab was started in the crystal's magnetic order, and no other was tried at the face.", "The surface stress is rough: in our test on one face of a metal, it went from 0.8 to 1.9 N/m with the mesh and the thickness.", "The cut parts a slightly buckled plane of atoms, and a face that ends in the whole plane can have very different values.", "The cut breaks 7.7 Ca–O (2.51 Å), 7.7 Ta–O (2.02 Å) and 2.6 Ca–F (2.24 Å) bonds per nm², for the two new faces together.", "The slab's two sides differ, so its energy and stress are their means, and any pair of numbers is in the order of the terminations.", "The slab is bare and stoichiometric. A learned potential (PET-OMat) chose its cut and starting positions, from which r²SCAN relaxed it, with its middle held. A reconstruction may have been missed, and no other thickness was tried.", "The values leave out spin–orbit coupling.", "The remaining notes are on the crystal's structure and ground state.", "Without a U, r²SCAN can turn an insulating oxide or halide with moments into a metal.", "r²SCAN can give a metal moments that are too large, or that the real one lacks, and can choose the wrong order."], "caution": "Some of these results are doubtful; see the notes after them.", "structure": {"origin_choice": 2, "cell": {"a": 10.333}, "sites": [["Ca", "16c", 0, 0, 0], ["Ta", "16d", 0.5, 0.5, 0.5], ["O", "48f", 0.4166, 0.125, 0.125], ["F", "8a", 0.125, 0.125, 0.125]], "relaxed_in": "r²SCAN", "starting_structure": "a measured one from the Crystallography Open Database", "slab": {"atoms": 110, "thickness_A": 11.9, "surface_cell": {"a": 7.31, "b": 16.34, "gamma": 77.1}}}, "values": {"mean_surface_energy_J_per_m2": null, "work_function_eV": [2.85, 3.13], "mean_tensile_surface_stress_averaged_over_directions_N_per_m": 1.6, "outer_atoms_move_out_from_slab_middle_A": [{"O": -0.04}, {"O": -0.09}]}, "ground_state": {"method": "r²SCAN", "program": "dft", "energy_above_hull_meV_per_atom": 77, "magnetic_order": "ferromagnetic"}, "notes_on_the_results": {"notes": ["Relaxed in a learned potential, the crystal would itself distort in this face's cell. That may have lowered the surface energy by up to 0.24 J/m², so it isn't given as a value. The slab's free planes may have distorted too, so its other values are less sure.", "The slab has a gap of 0.15 eV, at whose middle the Fermi level is taken.", "The remaining notes are on the crystal's structure and ground state.", "The Ta ions lie on a symmetry axis and, by a rough count from the net moment, may have their d level partly filled, and no run started from a Jahn–Teller distortion that alternates from ion to ion. So r²SCAN could have missed a gap that needs such a distortion, or an order of the orbitals or charges."]}, "run_times": {"this_property": ["The learned potential PET-OMat, first guess at the structure, which DFT may not use (22 atoms): 14 s on 4 vCPUs (AMD EPYC).", "The learned potential PET-OMat, screening and relaxations of candidate slabs, 4 runs: from 1.7 min (at most 96 atoms, 1 face) to 7.6 min (at most 173 atoms, 4 faces) on 16 vCPUs, summing to 16 min.", "r²SCAN relaxation in a fixed cell, 4 runs (spin-polarised, cell with vacuum): from 87 s (44 atoms, 25 k-points, 10 steps) to 21 min (110 atoms, 15 k-points, 10 steps) on 16 vCPUs (AMD EPYC), summing to 46 min.", "r²SCAN single point, 7 runs (spin-polarised): from 49 s (44 atoms, 64 k-points, cell with vacuum) to 14 min (110 atoms, 32 k-points, cell with vacuum) on 16 vCPUs (AMD EPYC), summing to 37 min.", "r²SCAN single point with band energies, 2 runs (110 atoms, 32 k-points, spin-polarised, cell with vacuum): 18 min (bands at 15 k-points) and 18 min (bands at 17 k-points) on 16 vCPUs (AMD EPYC).", "Together these used 36 vCPU-hours.", "These runs were for 4 cuts of its faces together."]}}